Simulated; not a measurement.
{"formula": "PaMo6S8", "space_group": "R-3", "property": "refractive index and optical absorption", "method": {"name": "r²SCAN by independent particles, moved to HSE06's gap, without excitons, local fields, phonons or spin–orbit coupling", "program": "dft", "known_error": "We have no test on magnets, and in our tests on 54 other crystals with direct gaps over 1.2 eV, it missed the refractive index measured below the gap by 3% on average."}, "notes": ["Spin–orbit coupling, which is left out, splits a partly filled f shell, and may change the gap and this spectrum markedly.", "The onsets share the error of HSE06's gap. We have no test on such magnets, and in our tests on four magnetic dioxides of actinides HSE06 missed the measured gap by 0.3 eV on average.", "Coordinates of k are in the reciprocal axes of the conventional cell.", "The remaining notes are on the crystal's structure and ground state.", "Few compounds of Pa have been made, so a missing competing phase is likelier than usual.", "A partly filled 5f shell has several states in r²SCAN, and a calculation can end in one that is up to 0.1 eV per atom above the lowest, with another gap and another ranking of the magnetic orders.", "r²SCAN puts the filled 5f levels of protactinium too high and the empty ones too low, so the real gap may be much wider than r²SCAN's.", "With spin–orbit coupling a gap in r²SCAN is usually too narrow, so it needn't be nearer the real one than the gap without.", "r²SCAN can choose the wrong magnetic order, or give one to a crystal that really has none."], "caution": "Some of these results are doubtful; see the notes after them.", "structure": {"cell": {"a": 9.098, "c": 11.389}, "sites": [["Pa", "3a", 0, 0, 0], ["Mo", "18f", 0.0181, 0.1762, 0.4034], ["S", "6c", 0, 0, 0.2399], ["S", "18f", 0.0044, 0.6228, 0.7489]], "relaxed_in": "r²SCAN", "starting_structure": "a calculated one from the Open Quantum Materials Database"}, "values": {"refractive_index_at_long_wavelengths": 3.72, "electronic_permittivity": 13.8, "refractive_index_at_589_nm": 4.64, "refractive_index_at_589_nm_by_polarisation": {"across c": 4.53, "along c": 4.85}, "birefringence_at_long_wavelengths": 0.197, "birefringence_at_589_nm": 0.425, "abbe_number": null, "onset_of_direct_absorption_at_1_per_μm_eV": 1.7, "onset_above_band_gap_eV": 0.31, "onset_of_direct_absorption_at_10_per_μm_eV": 2.16, "direct_absorption_at_589_nm_per_μm": 8.5, "efficiency_of_an_ideal_solar_cell_0.5_μm_thick_by_direct_absorption_percent": 22.8}, "ground_state": {"method": "r²SCAN", "program": "dft", "energy_above_hull_meV_per_atom": 0, "magnetic_order": "ferromagnetic", "kind_of_order_is_decided_in_this_method": false}, "notes_on_the_results": {"notes": ["Every transition is moved up by 1.09 eV, which makes the least direct gap 1.61 eV, as in HSE06. The band gap in HSE06 is 1.39 eV, and without a phonon or the flip of a spin nothing is absorbed between the two.", "The transition across r²SCAN's least direct gap, at the zone-boundary point k = (0.5, 0, 0.5), is forbidden or nearly so: its Kane energy 2|p|²/m is under 0.01 eV. The first transition at that point whose mean Kane energy is 1 eV or more lies 1.21 eV higher.", "Some polarisation reaches 1 per μm at 1.66 eV, and at 1.76 eV all of them do, a spread of 0.10 eV. By axis, it is first reached at 1.72 eV across c and 1.69 eV along c.", "Up to 9 eV, the mean ε₂, smoothed by 0.1 eV, has a peak of 16 at 4.7 eV.", "Light of 589 nm lies above the direct gap, so the index there is the real part of a complex one, which we haven't tested and which can change fast with the wavelength. The mean index rises by 0.3657 from 656 to 486 nm, for an Abbe number of 10.0, which doesn't count, since the crystal absorbs at or near those wavelengths.", "Sunlight (AM1.5G) offers 33.2 mA/cm² above the band gap of 1.39 eV, of which a film 500 nm thick on a mirror, with no reflection at its front, absorbs 22.8 by direct transitions. With only the radiative loss of a perfect absorber with that gap, a film's efficiency would be 22.8%. That is as uncertain as the absorption near the edge.", "The shift exceeds the gap that it corrects, so the strength of the absorption near the edge is uncertain. Where that absorption is strong, the index is uncertain too, even at long wavelengths. In a magnet one shift for all transitions is crude, and those within an ion's own shell, which colour many such crystals, are missing. Its magnetic order, with its orbitals, has less symmetry than the given structure, and so adds to any difference between polarisations. Domains, or warmth, would average that part out. With Pa, spin–orbit coupling could lower the edge by anything from almost nothing to about 1.2 eV, and no value from this spectrum is corrected for that. If p, d or f levels of Pa form a band edge, spin–orbit coupling mixes them, which can brighten a weak or forbidden transition, though not one that parity forbids, and can shrink the spread between polarisations. r²SCAN misplaces the f levels of Pa, so the transitions from or to them are unreliable.", "The order of its spins splits polarisations that the given structure makes alike, so the spread of the onsets is unsure, and the birefringence may owe something to that order.", "The remaining notes are on the crystal's structure and ground state.", "The ground state's moments on protactinium are the spins alone, without the orbital moments that spin–orbit coupling brings. The real moments on protactinium, and their order, may be quite different, or they may vanish.", "The magnetic order is undecided, since the lowest states are too close to rank with confidence.", "The gap depends on the order: in r²SCAN and on the same k-points, another state, with opposed spins and no net moment, has a gap that is 0.10 eV wider.", "A distortion to a lower symmetry strains the crystal by up to 0.4%, which is averaged out in the structure that is given."]}, "run_times": {"this_property": ["HSE06 single point with band energies, 2 runs (15 atoms, 36 k-points, bands at 7 k-points, spin-polarised): 8.8 to 13 min each on 16 vCPUs (AMD EPYC).", "PBEsol+U single point, 2 runs (15 atoms, 12 k-points, spin-polarised): 23 s to 4.7 min each on 4 vCPUs (Intel Xeon).", "PBEsol+U search for the lowest filling of the orbitals (15 atoms, 12 k-points, spin-polarised, light settings): 52 s on 4 vCPUs (Intel Xeon).", "r²SCAN single point with independent-particle optics, 2 runs (15 atoms, 128 k-points, spin-polarised): 7.2 min (1 k-point for the optics, 63 empty bands) and 20 min (97 empty bands, k·p interpolation between the k-points) on 16 vCPUs (Intel Xeon).", "Together these used 13 vCPU-hours."]}}